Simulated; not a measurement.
{"material": "amorphous B₄₀H₄₀C₂₀ at 1.297 g/cm³", "family": "covalent amorphous films", "design": {"base": "B", "second": "H", "second_percent": 40, "third": "C", "third_percent": 20, "fourth": null, "fourth_percent": 0, "packing": 62}, "nominal_atomic_percent": {"B": 40.0, "C": 20.0, "H": 40.0}, "method": "One cell of this glass, which learned potentials quenched from the melt and DFT then relaxed. One cell's values scatter about the glass's. Springs hindered gas molecules from forming while it was hot, and where there is Si they also hinder any O from bonding to C or H. The density is an input. So fast a quench leaves far more dangling bonds than a real film has, and the composition may really crystallise or unmix. VASP then calculated the cells in r²SCAN+rVV10 at one k-point, without spin. A cell counts as relaxed if no force is over 0.15 eV/Å. A learned potential proposes how the ions follow a strain or a field, and directions in which it slides are pinned. That can leave one cell's modulus a fifth too high. The moduli are Voigt's averages, an upper bound. Neighbours are counted within 0.4 Å of the sum of their covalent radii but not across four-membered rings, and their means are over the atoms other than hydrogen. The mean bond length averages each kind of bond's median, and leaves out bonds to hydrogen. The formation energy is from the elements' crystals and molecules, whose runs had their own cutoff and k-meshes, with no correction. The electrons' responses are plain r²SCAN's. The spectrum is of independent electrons on a finer mesh, with the empty bands raised by HSE06's shift. The index is at 633 nm, from ε∞ in a finite field, with that spectrum's dispersion. A defect's absorption can pull a cell's index below √ε∞.", "check_against_measurements": {"summary": "Against measurements on deposited films, at their measured densities, this method's mean error, and its root-mean-square error in a change, were: Young's modulus 15% high and 31% (9 cases, and 4 with no value); index 31% high and 76% (10 cases, and 7 with no value); dielectric constant κ 4% low and 23% (13 cases, and 1 with no value). Over amorphous materials of all sorts, they were 1% high and 2% for 50 bond lengths, and 1% high and 13% for 53 coordination numbers. The index did no better than predicting no change. No formation energy or thermal conductivity was compared.", "properties": {"Young's modulus": {"bar": "missed, with an error in a change of 31%, against a bar of 22% and 143% for predicting no change", "least_change_taken_as_resolved": "37%"}, "dielectric constant κ": {"bar": "missed, with an error in a change of 23%, against a bar of 15% and 40% for predicting no change", "least_change_taken_as_resolved": "27%"}, "mean bond length": {"bar": "missed, with an error in a change of 2.7% among films, against a bar of 2% and 22% for predicting no change", "least_change_taken_as_resolved": "4%"}, "mean coordination number": {"bar": "missed, with an error in a change of 13% (15% among films), against a bar of 10% and 69% for predicting no change", "least_change_taken_as_resolved": "17%"}}, "failed": {"refractive index": "an error in a change of 76%, against a bar of 3.5% and 18% for predicting no change"}}, "atoms_in_the_cell": {"B": 56, "C": 28, "H": 56}, "density_g_per_cm3": 1.297, "youngs_modulus_gpa": 48.122, "mean_coordination": 4.833, "mean_bond_length_angstrom": 1.706, "formation_energy_ev_per_atom": 0.048, "pressure_gpa": -0.335, "bulk_modulus_gpa": 32.274, "shear_modulus_gpa": 19.226, "hse06_gap_between_levels_at_gamma_ev": 0.359, "failures": ["It gave no response to a field. Its ε∞ was very uneven or far too large, as a level in the gap can make it, and is left out."], "structure_from_the_learned_potential": {"cubic_cell_side_angstrom": 10.852, "positions_angstrom": {"B": [[2.992, 1.247, 7.459], [1.294, 10.724, 5.952], [9.998, 1.536, 8.84], [7.031, 7.076, 4.037], [2.316, 2.464, 10.637], [3.541, 0.405, 0.472], [1.844, 10.794, 0.059], [8.57, 7.283, 8.866], [0.146, 3.471, 9.464], [0.328, 8.56, 7.894], [0.297, 4.894, 10.523], [0.081, 6.178, 9.197], [6.543, 6.541, 9.145], [3.16, 10.228, 9.734], [2.621, 4.87, 8.655], [3.176, 2.634, 2.08], [6.933, 4.262, 3.327], [6.207, 5.87, 3.046], [4.376, 5.25, 8.42], [6.643, 3.845, 5.071], [1.956, 9.289, 5.507], [0.366, 1.382, 6.263], [8.121, 4.568, 4.571], [4.713, 10.334, 10.42], [8.251, 6.229, 4.996], [4.352, 3.652, 7.738], [7.952, 5.74, 3.302], [0.817, 10.322, 7.796], [1.039, 6.915, 5.346], [8.593, 5.045, 8.855], [2.115, 1.394, 5.897], [10.818, 4.435, 7.895], [1.473, 2.126, 7.388], [2.604, 10.257, 1.626], [2.625, 10.504, 8.071], [4.492, 7.717, 9.338], [1.703, 6.314, 8.297], [2.998, 10.693, 6.354], [1.464, 3.598, 8.162], [5.716, 5.162, 5.852], [7.447, 5.033, 6.136], [1.176, 5.296, 5.876], [1.773, 3.957, 9.924], [1.612, 0.946, 8.664], [0.301, 9.394, 6.274], [7.036, 9.302, 6.64], [6.727, 6.639, 5.755], [5.43, 4.716, 4.146], [2.859, 8.584, 1.049], [4.257, 9.733, 1.14], [3.912, 8.817, 10.482], [1.293, 9.385, 0.897], [5.466, 6.424, 4.563], [1.718, 5.785, 9.937], [2.105, 9.055, 10.349], [1.932, 8.982, 8.684]], "C": [[10.042, 2.079, 5.454], [10.121, 7.431, 8.504], [1.307, 1.323, 10.202], [9.737, 4.376, 6.759], [0.21, 1.043, 7.805], [3.518, 2.001, 0.695], [1.341, 8.063, 6.372], [7.227, 7.512, 8.092], [6.971, 7.783, 6.792], [0.532, 4.193, 4.93], [2.842, 1.995, 4.625], [6.97, 3.153, 2.186], [6.483, 1.776, 2.619], [4.16, 7.298, 4.593], [0.556, 7.26, 3.896], [1.455, 5.023, 7.391], [10.734, 1.955, 10.103], [2.468, 1.977, 3.333], [10.099, 4.789, 9.269], [7.276, 8.598, 3.663], [5.052, 6.295, 9.481], [4.318, 2.08, 7.808], [8.325, 4.453, 7.37], [10.103, 3.593, 5.526], [9.525, 0.43, 2.175], [4.512, 4.907, 6.855], [7.892, 6.082, 9.75], [1.831, 7.772, 7.756]], "H": [[1.39, 7.134, 3.192], [4.67, 1.741, 8.785], [4.97, 5.891, 10.492], [2.907, 7.547, 1.643], [7.977, 3.076, 1.766], [9.24, 6.812, 5.312], [1.488, 1.545, 3.105], [8.773, 5.922, 2.46], [3.803, 2.456, 4.855], [4.181, 8.11, 3.864], [7.957, 3.428, 7.55], [5.757, 10.666, 9.947], [9.253, 3.874, 4.628], [7.459, 8.736, 2.596], [8.123, 5.942, 10.807], [2.516, 10.622, 2.751], [10.216, 2.099, 0.199], [8.157, 8.988, 4.185], [6.349, 3.516, 1.361], [6.423, 9.236, 3.909], [9.917, 6.977, 7.504], [5.099, 1.754, 7.107], [2.269, 6.431, 10.755], [0.251, 9.028, 1.332], [10.6, 0.365, 2.027], [4.909, 4.085, 8.873], [3.286, 6.689, 4.341], [10.618, 6.6, 3.531], [2.287, 9.139, 4.388], [9.218, 1.467, 2.295], [10.789, 4.943, 0.803], [6.009, 9.878, 6.45], [4.39, 4.221, 3.871], [0.21, 8.281, 3.741], [4.404, 2.542, 0.336], [9.076, 1.729, 5.829], [10.088, 1.796, 4.402], [0.33, 4.608, 3.942], [1.24, 3.391, 4.749], [4.496, 8.15, 8.226], [9.888, 5.411, 6.372], [3.988, 10.5, 5.723], [8.042, 9.905, 6.842], [9.027, 0.006, 1.305], [6.467, 1.063, 1.792], [9.242, 10.714, 3.06], [3.608, 5.168, 6.292], [8.833, 1.648, 8.628], [7.11, 1.359, 3.41], [5.727, 6.149, 1.99], [3.332, 3.819, 2.157], [5.082, 9.59, 1.99], [3.999, 7.733, 5.581], [6.539, 2.711, 5.418], [10.066, 9.388, 5.793], [5.471, 1.822, 3.034]]}}, "structure_relaxed_by_dft": {"cubic_cell_side_angstrom": 10.852, "positions_angstrom": {"B": [[3.032, 1.285, 7.464], [1.278, 10.693, 5.972], [9.955, 1.461, 8.784], [7.053, 7.139, 4.087], [2.301, 2.446, 10.642], [3.36, 0.228, 0.454], [1.589, 10.805, 10.844], [8.56, 7.293, 9.057], [0.153, 3.523, 9.479], [0.305, 8.902, 9.04], [0.35, 4.938, 10.543], [0.107, 6.244, 9.307], [6.628, 6.566, 9.197], [2.965, 10.124, 9.656], [2.652, 4.894, 8.678], [3.269, 2.432, 2.051], [6.953, 4.313, 3.325], [6.227, 5.928, 3.077], [4.364, 5.252, 8.425], [6.672, 3.877, 5.07], [2.052, 9.363, 5.405], [0.358, 1.407, 6.259], [8.141, 4.617, 4.578], [4.473, 9.99, 10.493], [8.283, 6.276, 5.017], [4.497, 3.621, 7.789], [7.973, 5.814, 3.317], [0.734, 10.226, 7.784], [1.586, 6.797, 5.135], [8.626, 5.073, 8.874], [2.103, 1.419, 5.863], [0.027, 4.57, 7.869], [1.49, 2.153, 7.395], [2.228, 10.149, 1.517], [2.597, 10.55, 8.067], [4.377, 7.665, 9.256], [1.69, 6.314, 8.21], [2.981, 10.764, 6.371], [1.497, 3.624, 8.164], [5.758, 5.178, 5.887], [7.487, 5.052, 6.15], [1.409, 5.226, 5.797], [1.792, 3.972, 9.944], [1.616, 1.01, 8.687], [0.507, 9.26, 6.222], [7.115, 9.337, 6.412], [6.778, 6.662, 5.812], [5.448, 4.759, 4.17], [2.357, 8.461, 0.913], [3.852, 9.431, 1.154], [3.555, 8.549, 10.474], [0.879, 9.401, 0.692], [5.495, 6.464, 4.609], [1.756, 5.798, 9.92], [1.727, 9.015, 10.164], [1.962, 9.058, 8.475]], "C": [[10.023, 2.152, 5.499], [10.166, 7.637, 8.934], [1.215, 1.379, 10.199], [9.793, 4.484, 6.769], [0.221, 1.031, 7.784], [3.515, 1.804, 0.612], [1.718, 7.98, 6.176], [7.324, 7.49, 8.105], [7.028, 7.86, 6.829], [0.541, 4.254, 4.898], [2.811, 1.982, 4.563], [6.956, 3.222, 2.154], [6.477, 1.83, 2.574], [4.173, 7.312, 4.608], [0.978, 7.08, 3.727], [1.534, 5.007, 7.352], [10.648, 2.02, 10.028], [2.424, 1.935, 3.26], [10.14, 4.849, 9.27], [7.252, 8.689, 3.783], [5.109, 6.312, 9.487], [4.408, 2.054, 7.81], [8.379, 4.509, 7.39], [10.146, 3.668, 5.547], [9.556, 0.642, 2.271], [4.57, 4.887, 6.889], [7.93, 6.043, 9.865], [1.909, 7.758, 7.546]], "H": [[1.282, 6.36, 2.961], [4.772, 1.653, 8.766], [5.028, 5.882, 10.496], [2.237, 7.456, 1.518], [7.953, 3.152, 1.696], [9.291, 6.837, 5.322], [1.431, 1.521, 3.064], [8.807, 6.014, 2.485], [3.807, 2.395, 4.758], [3.946, 7.781, 3.649], [8.047, 3.469, 7.592], [5.571, 10.231, 10.101], [9.281, 3.94, 4.659], [6.902, 8.985, 2.787], [8.211, 5.891, 0.059], [2.069, 10.528, 2.626], [10.091, 2.152, 0.108], [8.297, 9.0, 3.87], [6.304, 3.597, 1.352], [6.644, 9.334, 4.459], [10.095, 7.635, 7.82], [5.138, 1.728, 7.051], [2.385, 6.411, 10.69], [10.662, 9.09, 1.098], [10.62, 0.558, 2.065], [4.901, 4.067, 8.96], [3.334, 6.599, 4.823], [10.741, 6.945, 3.831], [2.484, 9.305, 4.31], [9.284, 1.685, 2.428], [10.822, 4.941, 0.818], [6.124, 10.001, 6.477], [4.374, 4.31, 3.923], [1.12, 8.085, 3.331], [4.459, 2.265, 0.289], [9.059, 1.835, 5.917], [10.024, 1.863, 4.445], [0.259, 4.773, 3.98], [1.204, 3.451, 4.557], [4.413, 8.12, 8.143], [9.9, 5.514, 6.381], [3.999, 10.465, 5.823], [8.184, 9.855, 6.287], [8.995, 0.252, 1.421], [6.439, 1.128, 1.733], [9.31, 0.06, 3.16], [3.644, 5.0, 6.302], [8.782, 1.411, 8.543], [7.119, 1.395, 3.346], [5.725, 6.23, 2.034], [3.782, 3.514, 2.162], [4.584, 9.165, 2.054], [4.16, 8.074, 5.388], [6.578, 2.738, 5.419], [10.279, 8.849, 5.932], [5.471, 1.879, 3.009]]}}, "run_times": ["melt and quenches on learned NEPs in LAMMPS, and an anneal on PET-MAD-S 1.6, 6 runs (140 atoms): 6,742 to 9,539 s each on 4 vCPUs (AMD EPYC).", "r²SCAN+rVV10 relaxation in VASP, 5 runs (140 atoms): 1,078 to 2,784 s each on 16 vCPUs (AMD EPYC, Intel Xeon).", "r²SCAN response to a field in VASP, 4 runs (140 atoms): 802 to 2,466 s each on 16 vCPUs (AMD EPYC, Intel Xeon).", "r²SCAN+rVV10 force constants in VASP, with no result: 543 s on 16 vCPUs (AMD EPYC).", "r²SCAN+rVV10 elastic constants in VASP, 5 runs (140 atoms): 840 to 2,565 s each on 16 vCPUs (AMD EPYC, Intel Xeon).", "HSE06 levels in VASP, 4 runs (140 atoms): 80 to 612 s each on 16 vCPUs (AMD EPYC).", "r²SCAN optical spectrum in VASP, 4 runs (140 atoms): 316 to 710 s each on 16 vCPUs (AMD EPYC, Intel Xeon).", "r²SCAN+rVV10 force constants in VASP, 3 runs (140 atoms): 940 to 1,123 s each on 16 vCPUs (AMD EPYC).", "a step, with no result: 8,116 s on 16 vCPUs (AMD EPYC)."]}